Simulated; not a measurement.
{"formula": "C26H20CoN10S2", "space_group": "C2/m", "property": "orbital make-up of the electronic states", "method": {"name": "r²SCAN+rVV10, with Löwdin's projections of the states", "program": "our DFT code", "known_error": "In our tests on 61 crystals, our DFT code and VASP agreed within 0.05 eV on a centre and 1 point on a share nine times in ten, but another choice of orbitals often changes a share by 10 to 60% of itself, and typically moves a centre by 0.1 eV, or by 0.3 for an early metal's d and 0.7 for a metal's p."}, "notes": ["Our DFT code projects the states on free atoms' orbitals, made orthogonal by Löwdin's method, and our own script averages over energy, so counts and shares are approximate.", "A shell's centre is the mean energy of the middle 80% of its filled states, over all its element's atoms, and its marks are the means around their 10% and 90% points. Its count includes its share of the bonds, so a formally empty shell has one too.", "Energies are from the valence-band top, and states are counted down to −12 eV. A shell may have gaps between its marks, so its centre is a mean and needn't be a level. Weight in a distant band can pull a mark far out, and the centre too.", "The shares of the highest filled and the lowest empty state are means over any states that are degenerate with them. Those within 0.3 eV can differ, since a flatter band nearby can outweigh that state.", "The rest of the states lies in shells that aren't named, such as most elements' outer s, or in no orbital, as between the atoms. Most metals' empty p shells aren't projected on, so their neighbours' counts and shares take in part of that weight.", "The remaining notes are on the crystal's structure and ground state.", "Without a U, the gap in r²SCAN+rVV10 of a compound with moments on an open d shell can be several times too narrow.", "r²SCAN+rVV10 can choose the wrong magnetic order, or give one to a crystal that really has none."], "caution": "Some of these results are doubtful; see the notes after them.", "structure": {"cell": {"a": 7.118, "b": 17.105, "c": 10.418, "beta": 107.76}, "sites": [["Co", "2a", 0, 0, 0], ["C", "4h", 0, 0.1614, 0.5], ["C", "4h", 0, 0.3246, 0.5], ["C", "4i", 0.2151, 0, 0.7651], ["C", "8j", 0.074, 0.283, 0.6192], ["C", "8j", 0.0778, 0.2017, 0.6201], ["C", "8j", 0.1109, 0.3052, 0.8611], ["C", "8j", 0.2098, 0.3594, 0.953], ["C", "8j", 0.2347, 0.1116, 0.2334], ["N", "4i", 0.1281, 0, 0.845], ["N", "8j", 0.1476, 0.3241, 0.7423], ["N", "8j", 0.1931, 0.0898, 0.1065], ["H", "4h", 0, 0.098, 0.5], ["H", "4h", 0, 0.3878, 0.5], ["H", "8j", 0.0182, 0.2564, 0.8673], ["H", "8j", 0.1433, 0.1701, 0.7132], ["H", "8j", 0.1812, 0.0845, 0.3089], ["H", "8j", 0.2153, 0.3666, 0.0567], ["S", "4i", 0.3336, 0, 0.6543]], "relaxed_in": "r²SCAN+rVV10", "starting_structure": "a measured one from the Crystallography Open Database"}, "values": {"filled_shells": {"Co 3d": {"electrons_per_atom": 7.2, "centre_eV": -1.87, "lower_mark_eV": -5.1, "upper_mark_eV": 0.0}, "C 2p": {"electrons_per_atom": 2.6, "centre_eV": -6.01, "lower_mark_eV": -10.3, "upper_mark_eV": -2.0}, "N 2p": {"electrons_per_atom": 3.3, "centre_eV": -5.61, "lower_mark_eV": -10.3, "upper_mark_eV": -2.0}, "H 1s": {"electrons_per_atom": 0.7, "centre_eV": -7.67, "lower_mark_eV": -11.0, "upper_mark_eV": -5.2}, "S 3p": {"electrons_per_atom": 4.4, "centre_eV": -2.39, "lower_mark_eV": -6.3, "upper_mark_eV": -0.9}}, "shares_within_0.3_eV_of_the_valence_band_top_percent": {"Co 3d": 80, "S 3p": 10, "C 2p": 4, "N 2p": 4, "the rest": 1}, "shares_within_0.3_eV_of_the_conduction_band_bottom_percent": {"Co 3d": 79, "C 2p": 14, "S 3p": 3, "N 2p": 3, "the rest": 2}, "shares_of_the_highest_filled_state_percent": {"Co 3d": 77, "S 3p": 13, "N 2p": 5, "C 2p": 4, "the rest": 1}, "shares_of_the_lowest_empty_state_percent": {"Co 3d": 78, "C 2p": 15, "N 2p": 3, "S 3p": 2, "the rest": 2}}, "ground_state": {"method": "r²SCAN+rVV10", "program": "our DFT code", "energy_above_hull_meV_per_atom": 224, "magnetic_order": "antiferromagnetic", "kind_of_order_is_decided_in_this_method": false}, "notes_on_the_results": {"notes": ["What a shell has below the lowest energy that is counted, as in the 2s bands of N, O and F, is left out, so its count can be short. That limit may run through a band here, so the marks and centres of C 2p, N 2p and H 1s may depend on it.", "The remaining notes are on the crystal's structure and ground state.", "Its volume ends 5% smaller than in the measured structure from which it began. The calculation leaves out thermal and zero-point expansion."]}, "run_times": {"this_property": ["Our DFT code, r²SCAN+rVV10 single point with density of states (118 atoms, 48 k-points, 243-point k-mesh for the density of states, spin-polarised): 16 min on 16 vCPUs (AMD EPYC)."]}}